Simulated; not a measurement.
{"material": "amorphous SiO₂/largely crystalline HfO₂ with an oxide layer of 75% Gd and 25% Mg", "family": "dipole layers between amorphous silica and largely crystalline hafnia", "design": {"dopant": "Gd", "codopant": "Mg", "share": 25}, "added_cations_1e14_per_cm2": {"Gd": 5.44, "Mg": 1.81}, "method": "Learned potentials made this structure. NEP89 quenched the two films, and PET-MAD relaxed them, and then, with every mass set to 25 u, melted the middle of the stack at 5000 K, held it at 3200 K for 4.5 ps, cooled it to 1400 K in 9 ps and then to 100 K, and relaxed it. r²SCAN in VASP at 420 eV (PAW, Γ point, dipole correction) then relaxed it for up to 12 steps, towards 0.12 eV/Å. Atoms tagged 0 stayed where the potentials put them, and those tagged 2 moved as one body. A threshold shift is the vacuum step of a blank, which is the same stack with a layer of HfO₂, less this stack's. The learned potential is poor for open 4f shells, so it melted Y in place of Gd, and only the DFT relaxation tells the two apart. There Gd is trivalent, with its 4f electrons held in the core, so their levels are left out of the gap. Our DFT code has no PAW file of Eu, Gd or Yb with 4f in the core, so VASP calculated these cells. The undoped ones are our DFT code's.", "check_against_measurements": "This method missed its check: for six elements, differences between mean shifts were 0.32 V off, where 0.25 was allowed and predicting no change gives 0.44. That supports a large change's direction, and not its size. The other quantities are unchecked. Measured with Gd alone, in other stacks: about −0.35 V from a cap of unknown dose, though +0.11 V without the gate's silicon overlayer (Caraveo-Frescas et al., Applied Physics Letters, 2012).", "limits": "There is no silicon channel, gate metal or fixed charge, and the layer was put at the interface by hand. The potentials have no explicit long-range electrostatics. PET-MAD's energies favour large dipoles more than r²SCAN's do, so it probably exaggerates differences between layers. The slab's free faces can set its gap. The melt's height is fixed by an assumed volume for each oxide, which the added thickness mostly repeats.", "note": "This is one small glass. Its step scatters from glass to glass by 0.6 to 1.2 V, depending on the layer, so only the mean of many is a prediction. A state's shares are of its weight inside VASP's PAW spheres, and another division would give other shares.", "zero_of_the_shifts": "The blank only adds HfO₂ to HfO₂, which should shift nothing, yet its vacuum step lies 0.26 ± 0.05 V from that of the stack with no layer, for an unknown cause. So the zero of these shifts is unsure by about that much, and those from the blank were mostly more negative than the measured ones.", "threshold_shift_of_all_cells_V": {"mean": -0.456, "standard_error": 0.075, "cells": 126, "mean_from_the_stack_with_no_layer": -0.186}, "r2SCAN": {"vacuum_step_hafnia_less_silica_eV": -2.422, "slab_gap_eV": 3.367, "highest_filled_state_shares": {"O": 0.98, "Si": 0.01, "Hf": 0.0, "Gd": 0.0, "Mg": 0.01}, "lowest_empty_state_shares": {"O": 0.15, "Si": 0.0, "Hf": 0.85, "Gd": 0.0, "Mg": 0.0}, "threshold_shift_V": 0.778, "largest_force_left_eV_per_angstrom": 0.105, "dopants": {"Gd": {"effective_coordination_number": 4.83, "oxygen_bond_angstrom": 2.262, "share_of_its_oxygens_on_Si": 0.35, "share_of_its_oxygens_on_Hf": 0.73}, "Mg": {"effective_coordination_number": 3.79, "oxygen_bond_angstrom": 1.966, "share_of_its_oxygens_on_Si": 0.56, "share_of_its_oxygens_on_Hf": 0.44}}, "Si_O_Si_bridges": 44, "oxygens_on_one_Si": 9, "O_O_bonds": 0}, "structure_from_the_learned_potentials": {"cell_angstrom": [10.5, 10.5, 29.0], "elements": "O Si Si O O Si Si O O Si O O Si O O O O O Si O O O O O O O O O Si O O Si O O O Si Si O O O Si O O O Si O O Si O O Si Si Si O Si O O O O Si O O Si Si Si O Si Si O O O O O O Hf O Hf Hf O O O O Hf Hf O Hf O O O O O O Hf Hf O O Hf Hf O O Hf O O Hf Hf O O O O Hf Hf O O Hf O O Hf O O O O O Hf O O Hf O Hf O Hf O O O O Hf O O O Hf O O O O Hf O O O Gd O O Mg O Mg Gd Gd O O O Gd Gd O Gd O", "tags": "0111010000010110100011110101010100000000111101111010001110010101110110011122112221212211122212112211221222211112112111221212121112222212112211211111111111111111111", "positions_angstrom": [[0.079, 10.281, 7.741], [8.516, 3.689, 11.678], [6.806, 5.869, 10.793], [1.091, 3.728, 9.865], [1.404, 2.57, 7.537], [6.892, 3.211, 9.236], [5.028, 10.358, 7.105], [2.867, 2.865, 5.427], [10.083, 4.404, 7.761], [9.795, 4.608, 6.149], [2.537, 8.238, 8.509], [8.259, 3.123, 10.139], [1.362, 2.436, 5.916], [7.993, 8.364, 12.163], [5.766, 1.274, 13.097], [9.0, 10.304, 5.582], [7.01, 7.28, 10.007], [5.268, 10.115, 8.684], [1.043, 3.939, 8.337], [8.203, 4.44, 5.798], [8.587, 9.244, 9.449], [4.877, 8.348, 13.507], [1.671, 0.934, 11.16], [0.71, 9.062, 10.193], [4.459, 1.349, 6.802], [2.904, 10.396, 13.251], [0.972, 0.906, 5.525], [4.169, 0.585, 10.979], [0.024, 10.211, 6.103], [2.472, 4.79, 11.971], [4.045, 9.175, 6.572], [6.138, 2.724, 13.663], [6.815, 3.069, 7.581], [0.403, 8.743, 5.582], [2.076, 5.134, 7.942], [9.358, 0.05, 8.793], [3.682, 5.298, 8.164], [0.218, 3.483, 5.389], [10.279, 6.094, 5.699], [7.656, 1.917, 5.462], [4.548, 6.962, 12.765], [2.832, 2.507, 12.604], [7.286, 3.307, 12.659], [4.815, 3.679, 13.559], [0.621, 7.326, 6.322], [5.849, 6.211, 12.078], [6.647, 2.815, 15.208], [5.48, 0.453, 10.066], [6.507, 9.935, 10.89], [2.228, 7.192, 6.112], [3.043, 0.969, 12.072], [4.264, 2.882, 6.273], [7.805, 0.562, 6.327], [8.265, 0.832, 7.872], [0.389, 10.432, 11.024], [5.993, 1.95, 9.755], [6.359, 4.703, 9.735], [6.435, 10.212, 6.323], [4.238, 3.925, 7.53], [2.701, 5.971, 10.855], [4.31, 6.599, 7.41], [3.793, 5.445, 9.771], [3.308, 7.849, 7.12], [3.27, 4.071, 13.267], [1.133, 7.838, 9.204], [9.93, 0.842, 10.053], [7.058, 3.302, 6.01], [7.598, 8.681, 10.61], [3.442, 7.208, 11.608], [5.545, 3.432, 5.393], [0.199, 7.421, 7.907], [9.919, 3.359, 12.331], [8.004, 0.018, 14.937], [9.296, 6.938, 20.015], [4.294, 3.709, 22.086], [0.412, 3.711, 23.56], [8.802, 8.755, 19.089], [3.682, 5.339, 19.02], [5.71, 5.464, 21.603], [3.18, 5.458, 21.798], [2.854, 0.207, 23.608], [1.563, 1.818, 18.495], [6.958, 1.958, 23.186], [10.425, 5.63, 18.594], [8.431, 5.459, 21.798], [6.959, 8.957, 23.186], [5.608, 1.46, 17.704], [1.783, 5.66, 19.111], [10.002, 8.062, 14.608], [8.103, 7.207, 23.61], [5.663, 3.712, 23.558], [5.707, 1.961, 21.6], [0.608, 7.978, 16.19], [1.709, 8.956, 23.187], [3.788, 3.552, 19.957], [9.329, 4.298, 19.857], [1.708, 5.457, 23.188], [4.295, 7.209, 22.087], [8.011, 8.89, 17.244], [5.5, 10.187, 15.296], [1.708, 1.958, 23.186], [0.413, 0.211, 23.559], [6.991, 7.038, 15.182], [9.546, 3.708, 22.086], [9.545, 7.21, 22.086], [0.412, 7.213, 23.562], [0.458, 1.962, 21.602], [4.884, 6.221, 17.436], [5.492, 8.96, 17.519], [6.628, 7.208, 17.084], [7.575, 5.346, 19.796], [3.181, 8.958, 21.798], [0.273, 10.0, 16.576], [3.62, 9.716, 14.965], [8.104, 0.207, 23.609], [2.243, 4.124, 14.568], [10.362, 1.108, 17.693], [10.222, 7.612, 17.939], [2.853, 7.205, 23.61], [3.18, 1.96, 21.797], [2.915, 0.667, 15.995], [8.43, 8.959, 21.798], [0.345, 4.058, 15.496], [2.854, 3.708, 23.611], [3.308, 4.22, 17.325], [9.544, 0.209, 22.085], [6.73, 3.585, 19.343], [6.907, 0.05, 16.678], [9.836, 10.458, 19.357], [4.294, 0.209, 22.085], [5.662, 0.213, 23.559], [0.46, 5.463, 21.604], [8.431, 1.96, 21.796], [5.662, 7.212, 23.561], [5.371, 8.883, 19.49], [0.459, 8.962, 21.602], [10.155, 3.945, 17.401], [4.58, 0.296, 19.954], [6.959, 5.457, 23.187], [5.709, 8.962, 21.603], [4.266, 7.208, 19.945], [10.468, 2.056, 15.661], [8.104, 3.707, 23.61], [6.28, 1.563, 19.548], [7.121, 10.239, 19.454], [3.871, 5.88, 13.783], [2.601, 8.105, 15.72], [3.494, 2.072, 17.402], [1.343, 6.578, 10.219], [7.88, 5.634, 17.79], [1.121, 3.021, 11.527], [8.216, 5.376, 11.55], [1.997, 2.465, 20.209], [10.058, 0.138, 14.51], [7.924, 3.585, 16.719], [8.31, 1.501, 17.492], [10.245, 10.251, 12.454], [9.143, 4.805, 14.934], [3.253, 5.871, 15.853], [8.495, 6.658, 13.757], [1.022, 5.927, 16.33], [6.577, 9.856, 13.359], [6.932, 7.49, 19.343]]}, "structure_after_r2SCAN": {"cell_angstrom": [10.5, 10.5, 29.0], "elements": "O Si Si O O Si Si O O Si O O Si O O O O O Si O O O O O O O O O Si O O Si O O O Si Si O O O Si O O O Si O O Si O O Si Si Si O Si O O O O Si O O Si Si Si O Si Si O O O O O O Hf O Hf Hf O O O O Hf Hf O Hf O O O O O O Hf Hf O O Hf Hf O O Hf O O Hf Hf O O O O Hf Hf O O Hf O O Hf O O O O O Hf O O Hf O Hf O Hf O O O O Hf O O O Hf O O O O Hf O O O Gd O O Mg O Mg Gd Gd O O O Gd Gd O Gd O", "tags": "0111010000010110100011110101010100000000111101111010001110010101110110011122112221212211122212112211221222211112112111221212121112222212112211211111111111111111111", "positions_angstrom": [[0.079, 10.281, 7.741], [8.645, 3.636, 11.552], [6.897, 5.805, 10.713], [1.126, 3.739, 9.866], [1.404, 2.57, 7.537], [6.95, 3.148, 9.214], [5.028, 10.358, 7.105], [2.867, 2.865, 5.427], [10.083, 4.404, 7.761], [9.795, 4.608, 6.149], [2.537, 8.238, 8.509], [8.372, 3.084, 10.023], [1.362, 2.436, 5.916], [8.134, 8.22, 12.037], [6.024, 1.135, 13.056], [9.0, 10.304, 5.582], [7.073, 7.2, 9.894], [5.268, 10.115, 8.684], [1.043, 3.939, 8.337], [8.203, 4.44, 5.798], [8.625, 9.204, 9.38], [5.003, 8.234, 13.465], [1.694, 0.856, 11.143], [0.702, 9.015, 10.194], [4.459, 1.349, 6.802], [2.962, 10.25, 13.174], [0.972, 0.906, 5.525], [4.241, 0.541, 10.972], [0.024, 10.211, 6.103], [2.532, 4.701, 11.962], [4.045, 9.175, 6.572], [6.317, 2.63, 13.552], [6.815, 3.069, 7.581], [0.403, 8.743, 5.582], [2.076, 5.134, 7.942], [9.358, 0.05, 8.793], [3.682, 5.298, 8.164], [0.218, 3.483, 5.389], [10.279, 6.094, 5.699], [7.656, 1.917, 5.462], [4.657, 6.862, 12.697], [2.907, 2.4, 12.562], [7.416, 3.251, 12.53], [4.962, 3.526, 13.391], [0.621, 7.326, 6.322], [5.937, 6.149, 11.981], [6.818, 2.783, 15.093], [5.556, 0.391, 10.072], [6.567, 9.823, 10.855], [2.228, 7.192, 6.112], [3.082, 0.86, 12.028], [4.264, 2.882, 6.273], [7.805, 0.562, 6.327], [8.265, 0.832, 7.872], [0.388, 10.384, 11.006], [6.106, 1.876, 9.785], [6.393, 4.617, 9.726], [6.435, 10.212, 6.323], [4.238, 3.925, 7.53], [2.718, 5.911, 10.854], [4.31, 6.599, 7.41], [3.816, 5.416, 9.768], [3.308, 7.849, 7.12], [3.419, 3.959, 13.195], [1.141, 7.807, 9.201], [9.931, 0.819, 10.066], [7.058, 3.302, 6.01], [7.661, 8.587, 10.52], [3.476, 7.136, 11.625], [5.545, 3.432, 5.393], [0.199, 7.421, 7.907], [10.032, 3.324, 12.246], [8.231, -0.154, 14.976], [9.634, 6.654, 19.883], [4.703, 3.416, 21.902], [0.821, 3.419, 23.376], [9.109, 8.491, 19.004], [4.072, 5.08, 18.902], [6.118, 5.171, 21.419], [3.589, 5.166, 21.614], [3.263, -0.086, 23.425], [1.853, 1.541, 18.392], [7.367, 1.665, 23.002], [10.829, 5.459, 18.52], [8.84, 5.166, 21.614], [7.368, 8.664, 23.002], [5.881, 1.192, 17.588], [2.208, 5.546, 18.946], [10.284, 7.969, 14.552], [8.512, 6.914, 23.426], [6.072, 3.419, 23.374], [6.116, 1.669, 21.417], [0.87, 7.846, 16.143], [2.118, 8.663, 23.004], [4.131, 3.276, 19.801], [9.689, 4.009, 19.726], [2.118, 5.165, 23.005], [4.704, 6.916, 21.903], [8.355, 8.59, 17.142], [5.681, 10.032, 15.283], [2.117, 1.665, 23.002], [0.822, -0.082, 23.376], [7.275, 6.908, 15.036], [9.955, 3.416, 21.902], [9.954, 6.917, 21.902], [0.821, 6.92, 23.378], [0.867, 1.67, 21.419], [5.274, 5.934, 17.342], [5.825, 8.635, 17.377], [7.006, 6.927, 16.959], [7.95, 5.081, 19.646], [3.59, 8.665, 21.614], [0.502, 9.842, 16.618], [3.819, 9.566, 14.83], [8.513, -0.086, 23.425], [2.471, 3.959, 14.558], [10.584, 0.899, 17.737], [10.597, 7.447, 17.918], [3.262, 6.912, 23.427], [3.589, 1.667, 21.613], [3.035, 0.531, 15.784], [8.839, 8.666, 21.614], [0.615, 3.921, 15.478], [3.264, 3.415, 23.428], [3.6, 4.017, 17.215], [9.953, -0.084, 21.901], [7.053, 3.367, 19.145], [7.133, -0.272, 16.661], [10.09, 10.24, 19.407], [4.703, -0.084, 21.901], [6.071, -0.08, 23.375], [0.869, 5.17, 21.42], [8.84, 1.667, 21.612], [6.071, 6.919, 23.378], [5.71, 8.614, 19.346], [0.868, 8.669, 21.418], [10.548, 3.802, 17.375], [4.959, 0.005, 19.808], [7.368, 5.165, 23.004], [6.118, 8.669, 21.419], [4.651, 6.928, 19.804], [10.491, 1.942, 15.725], [8.514, 3.415, 23.427], [6.719, 1.326, 19.338], [7.421, 9.919, 19.229], [4.035, 5.731, 13.701], [2.84, 8.006, 15.68], [3.768, 1.855, 17.225], [1.367, 6.556, 10.237], [8.258, 5.398, 17.652], [1.233, 2.95, 11.481], [8.332, 5.32, 11.431], [2.399, 2.168, 20.071], [10.308, 0.008, 14.511], [8.243, 3.317, 16.597], [8.487, 1.268, 17.643], [10.211, 10.207, 12.422], [9.449, 4.67, 14.88], [3.534, 5.749, 15.816], [8.817, 6.513, 13.618], [1.274, 5.802, 16.251], [6.825, 9.693, 13.337], [7.289, 7.218, 19.22]]}, "run_times": ["melt and quench of 2 cells with the learned potential PET-MAD, 64 runs (163 atoms): 2,871 to 4,697 s each on 4 vCPUs (AMD EPYC).", "r²SCAN relaxation in VASP, 126 runs (163 atoms): 988 to 4,144 s each on 16 vCPUs (AMD EPYC, Intel Xeon).", "HSE06 single point in VASP, 4 runs (163 atoms): 1,244 to 1,640 s each on 16 vCPUs (AMD EPYC, Intel Xeon)."]}